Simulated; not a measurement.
{"formula": "Hf2Ti3Sn", "space_group": "Fmmm", "property": "orbital make-up of the electronic states", "method": {"name": "r²SCAN, with Löwdin's projections of the states", "program": "our DFT code", "known_error": "In our tests on 61 crystals, our DFT code and VASP agreed within 0.05 eV on a centre and 1 point on a share nine times in ten, but another choice of orbitals often changes a share by 10 to 60% of itself, and typically moves a centre by 0.1 eV, or by 0.3 for an early metal's d and 0.7 for a metal's p."}, "notes": ["Our DFT code projects the states on free atoms' orbitals, made orthogonal by Löwdin's method, and our own script averages over energy, so counts and shares are approximate.", "A shell's centre is the mean energy of the middle 80% of its filled states, over all its element's atoms, and its marks are the means around their 10% and 90% points. Its count includes its share of the bonds, so a formally empty shell has one too.", "Energies are from the Fermi level, and states are counted down to −17 eV. A shell may have gaps between its marks, so its centre is a mean and needn't be a level. Weight in a distant band can pull a mark far out, and the centre too.", "Densities of states are of both spins, and are converged to about 5%, except beside narrow peaks and in dips. Those at the Fermi level are averaged over about 0.1 eV, so beside a steep edge they take in its tail.", "The rest of the states lies in shells that aren't named, such as most elements' outer s, or in no orbital, as between the atoms. Most metals' empty p shells aren't projected on, so their neighbours' counts and shares take in part of that weight.", "These states are calculated without spin–orbit coupling, which would split Hf 5d and Sn 5p."], "caution": "The crystal's structure or ground state is in some doubt; see the notes after the results.", "structure": {"cell": {"a": 5.976, "b": 9.617, "c": 16.419}, "sites": [["Hf", "8f", 0.25, 0.25, 0.25], ["Hf", "8g", 0.244, 0, 0], ["Ti", "8i", 0, 0, 0.1604], ["Ti", "16m", 0, 0.2509, 0.0813], ["Sn", "8i", 0, 0, 0.3315]], "relaxed_in": "r²SCAN", "starting_structure": "a calculated one from the Alexandria database"}, "values": {"filled_shells": {"Hf 5d": {"electrons_per_atom": 3.1, "centre_eV": -1.77, "lower_mark_eV": -4.1, "upper_mark_eV": -0.5}, "Ti 3d": {"electrons_per_atom": 2.9, "centre_eV": -1.27, "lower_mark_eV": -3.0, "upper_mark_eV": -0.4}, "Sn 5s": {"electrons_per_atom": 1.3, "centre_eV": -8.34, "lower_mark_eV": -9.2, "upper_mark_eV": -5.0}, "Sn 5p": {"electrons_per_atom": 3.2, "centre_eV": -3.23, "lower_mark_eV": -5.1, "upper_mark_eV": -1.1}}, "states_at_the_fermi_level_per_eV_per_atom": 0.61, "mean_states_per_eV_per_atom_in_ranges_from_the_fermi_level": {"−1.5 to 0 eV": 1.07, "−0.3 to 0 eV": 0.57, "0 to 0.3 eV": 0.75, "0 to 1.5 eV": 1.28}, "shares_at_the_fermi_level_percent": {"Ti 3d": 57, "Hf 5d": 30, "Sn 5p": 4, "Sn 5s": 1, "the rest": 9}, "states_at_the_fermi_level_per_eV_per_atom_of_its_element": {"Hf 5d": 0.54, "Ti 3d": 0.69, "Sn 5s": 0.029, "Sn 5p": 0.15}}, "ground_state": {"method": "r²SCAN", "program": "our DFT code", "energy_above_hull_meV_per_atom": 62, "magnetic_order": "antiferromagnetic", "kind_of_order_is_decided_in_this_method": false}, "notes_on_the_results": {"notes": ["Within 1.5 eV of the Fermi level the density of states, per eV and atom and averaged over about 0.1 eV, is highest (1.67) at +1.20 eV. Within 1.5 eV of the Fermi level it is lowest (0.55) at −0.15 eV.", "The remaining notes are on the crystal's structure and ground state.", "The magnetic order is undecided, since the lowest states are too close to rank with confidence. Only some starts reach its moments, and DFT often gives such a metal moments that the real one lacks, so this one's may not be real."]}, "run_times": {"this_property": ["Our DFT code, r²SCAN single point with density of states (12 atoms, 8×8×8 k-mesh, 14×14×14 k-mesh for the density of states, spin-polarised): 3.9 min on 16 vCPUs (AMD EPYC)."]}}